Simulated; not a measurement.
{"formula": "RbMo3S3", "space_group": "P6_3/m", "property": "optical response and colour of a metal", "method": {"name": "r²SCAN", "program": "dft", "known_error": "In our tests on 21 metals, its reflectance near 633 nm missed the measured one by 4 percentage points in the median, but by 19 to 28 in copper, TiN and AuAl₂, and in an earlier test by 38 in VN."}, "notes": ["The spectrum is that of independent particles, without local fields or spin–orbit coupling. The free electrons' damping isn't calculated, but taken as 0.1 eV. The transitions between bands are smeared by 0.1 eV, and their lifetimes, which would smooth peaks and dips, are left out.", "A reflectance is a flat surface's at normal incidence, and the colour is that of its mirror reflection in daylight. They and ε are means over polarisations. The film is free-standing and has that mean ε, and the sunlight is AM1.5G. The sphere is far smaller than the wavelength, and a value for a range is a mean over photon energy.", "The lowest plasmon is taken as the first energy at which ε₁ rises through zero with an ε₂ under 2, or under 5 if that zero is sharp. The strongest peak of energy loss can lie far higher."], "caution": "Some of these results are doubtful; see the notes after them.", "structure": {"cell": {"a": 9.101, "c": 4.423}, "sites": [["Rb", "2c", "1/3", "2/3", 0.25], ["Mo", "6h", 0.0286, 0.1797, 0.25], ["S", "6h", 0.341, 0.2848, 0.25]], "relaxed_in": "r²SCAN", "starting_structure": "a calculated one from the Materials Project"}, "values": {"unscreened_plasma_energy_of_free_electrons_eV": 1.8, "least_unscreened_plasma_energy_over_polarisations_eV": 0.02, "polarisation_of_plasmon_and_onset": "along c", "lowest_plasmon_eV": 0.85, "interband_onset_eV": 2.11, "width_of_clear_window_above_plasmon_eV": 1.26, "reflectance_percent": {"450 nm": 43, "550 nm": 35, "633 nm": 33, "650 nm": 33}, "permittivity_at_633_nm": {"ε1": 13, "ε2": 3.2}, "interband_ε2": {"0.5 eV": 0.0, "0.75 eV": 0.0, "1 eV": 0.0, "1.25 eV": 0.02, "1.5 eV": 0.82, "2 eV": 3.0, "3 eV": 14, "5 eV": 7.6}, "colour_CIELAB": {"L*": 66, "a*": 0, "b*": -10, "C*": 10}, "sunlight_absorbed_by_an_opaque_piece_percent": 66, "daylight_through_a_10_nm_film_percent": 49, "width_of_hyperbolic_range_eV": 0.49, "absorption_of_a_small_sphere_in_water_um2_per_um3": {"400 to 700 nm": 4.9, "700 to 1350 nm": 0.89}, "mean_interband_ε2_from_800_to_2500_nm": 0.11}, "ground_state": {"method": "r²SCAN", "program": "dft", "energy_above_hull_meV_per_atom": 0, "magnetic_order": "none"}, "notes_on_the_results": {"notes": ["The free electrons' plasma energy is 1.80 eV (0.0 across c and 3.1 along c). The plasmon is given for light polarised along c, where the crystal conducts best. With the transitions between bands, the lowest plasmon lies at 0.85 eV, where that polarisation's ε₁ rises through zero and ε₂, with the free electrons' part, is 1.6. By axis, the lowest plasmons are: none under 8 eV (a zero at 6.32 eV is too damped) across c and 0.85 eV along c.", "Up to 8 eV, the mean ε₂ of the transitions between bands has local peaks of 3.7 at 1.7 eV, 19 at 2.8 eV, 12 at 4.2 eV and 11 at 5.7 eV. For light polarised along c, the ε₂ of the transitions between bands first reaches 1 at 2.11 eV. It stays under 1 from the plasmon up to 2.11 eV, which is a clear window of 1.26 eV.", "At 633 nm, depending on the polarisation, it reflects 30% across c and 38% along c, a contrast of 8 points.", "Between 0.5 and 5 eV, a small sphere of it in water absorbs with its most prominent peak at 3.96 eV, where its cross-section for each volume is 42 μm² per μm³ and ε is −2.1 + 4.8i for the polarisation that absorbs most. By 5 eV that cross-section has risen further, to 53. The sphere's plasmon needs ε₁ near −3.5 and a small ε₂.", "From 0.3 eV, the lowest energy that is looked at, to 0.79 eV the crystal is hyperbolic: ε₁ is negative for one polarisation and positive for another, and in both larger in size than ε₂. The loss matters least at 0.50 eV, where ε is 9.9 + 0.00i across c and −25 + 7.5i along c. Its upper end is set by the negative ε₁, and just beyond it ε is −1.7 + 1.9i along c.", "Its free electrons move almost only along one direction. Such a metal often opens a gap by a Peierls distortion, which needs a larger cell or less symmetry than the relaxation allows.", "The remaining notes are on the crystal's structure and ground state.", "The ground state's bands, in r²SCAN, touch or overlap only slightly, and that functional can close a real gap."]}, "run_times": {"this_property": ["r²SCAN single point with independent-particle optics (14 atoms, 128 k-points, 119 empty bands): 59 min on 4 vCPUs (AMD EPYC)."]}}